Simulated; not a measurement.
{"formula": "YH2", "space_group": "Fm-3m", "property": "relaxed structure and ground state", "method": {"name": "PBEsol", "program": "VASP 6.6.1", "in_general": "The crystal is relaxed with density functional theory in VASP, a plane-wave PAW code, using PBEsol, a GGA functional, with spin. DFT starts from a learned potential's guess (PET-MAD or PET-OMat) where that lies near the starting structure, and from the starting structure too where the guess goes far. A few collinear magnetic orders are tried wherever a moment survives, and the relaxation keeps the starting symmetry unless such an order lowers it. All this is at 0 K, for perfectly ordered crystals, without zero-point energy, spin–orbit coupling, a Hubbard U or long-range dispersion forces. VASP gives the energies, forces and stresses, and our own optimiser moves the atoms and the cell, with the stress corrected for the finite cutoff."}, "values": {"volume_Å3_per_atom": 11.41, "density_g_per_cm3": 4.41, "formation_energy_eV_per_atom": -0.793, "band_gap_eV": 0.0, "magnetic_order": "none"}, "structure": {"cell": {"a": 5.154}, "sites": [["Y", "4a", 0, 0, 0], ["H", "8c", 0.25, 0.25, 0.25]], "relaxed_in": "PBEsol", "starting_structure": "a measured one from the Crystallography Open Database", "before_relaxation": {"space_group": "Fm-3m", "cell": {"a": 5.199}, "sites": [["Y", "4a", 0, 0, 0], ["H", "8c", 0.25, 0.25, 0.25]]}}, "measured": ["Measured at an unlisted temperature: a = 5.199 Å (Wyckoff, Crystal Structures, volume 1, 1963; COD 9009050). The relaxed volume is 2.6% smaller."], "notes_on_the_results": {"notes": ["Relaxed YH₂: space group Fm-3m, 3 atoms in the primitive cell, 11.41 Å³ per atom, 4.41 g/cm³", "Neighbours: Y has 8 H at 2.23 Å and 12 Y at 3.64 Å [YH₈ cube]. H has 4 Y at 2.23 Å.", "Formation energy: −0.793 eV per atom, from hcp Y (space group P6_3/mmc) and H₂ molecules.", "Magnetism: no moments. No lower state came from starting with parallel spins.", "Band gap (PBEsol): none, so it is a metal. The density of states at the Fermi level, averaged over about 0.1 eV, is 0.23 per eV per atom."]}, "run_times": {"this_calculation": ["The learned potential PET-MAD, first guess at the structure, which DFT may not use (3 atoms): 15 s on 4 vCPUs (Intel Xeon).", "VASP, PBEsol single point, 3 runs (3 atoms, light settings): from 4 s (9×9×9 k-mesh) to 11 s (9×9×9 k-mesh, spin-polarised) on 16 vCPUs, summing to 25 s.", "The learned potential PET-OMat, finite-difference Hessian to precondition DFT's relaxation, 2 runs (3 atoms): 10 to 14 s each on 4 vCPUs (Intel Xeon).", "VASP, PBEsol relaxation, 2 runs (3 atoms, 3 steps): 12 s (8×8×8 k-mesh) and 21 s (15×15×15 k-mesh) on 16 vCPUs (Intel Xeon).", "VASP, PBEsol single point with band energies (3 atoms, 11×11×11 k-mesh, bands at 132 k-points): 10 s on 16 vCPUs (Intel Xeon).", "Together these used 21 vCPU-minutes."]}}